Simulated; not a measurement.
{"film": "amorphous In–Ga oxide (In:Ga = 1:5)", "defect": "an oxygen vacancy", "method": "Plane-wave PAW DFT in VASP 6.6.1, with the potentials In_d, Ga_d_GW, Zn, O and H, at 450 eV, in a periodic amorphous cell of about 72 metal atoms, made self-consistent at the one k-point (¼, ¼, ¼). Each run begins with a rough one in PBEsol, which in a charged cell gives a BRMIX warning, as it starts from neutral atoms. Every run is a single point at a structure that r²SCAN relaxed in our DFT code, in a cell that a learned potential had quenched. A defect's structure is a minimum from a search about one site. It needn't be the lowest there, nor its charge the stable one. The cell has one defect for about 100 O, and a uniform background cancels any charge. Its O are matched to the perfect film's by the least movement, which also names any vacant site, and a distance from the defect is from the nearest of that site and its H. r²SCAN and LAK are meta-GGAs, and HSE06 is a screened hybrid. A hyperfine coupling, as ESR or ENDOR sees it, is between the cell's one unpaired electron and a nucleus, with the atoms at rest, scalar relativity and no spin–orbit coupling. It has an isotropic (Fermi contact) part and a dipolar one, and its principal values include both. The core's polarisation is included for O, and left out for the metals. The nuclear g-factors are 5.586 for ¹H, −0.758 for ¹⁷O, 1.231 for ¹¹⁵In, 1.344 for ⁶⁹Ga and 0.350 for ⁶⁷Zn, from PySCF's table. An atom's spin is that within its own sphere, so the atoms' spins add up to less than one, and H's small sphere holds only about 37% of a neutral H atom's. The spread is the share of the atoms over which the spin lies, by the participation ratio of their spins' sizes. The pattern's standard deviation is that in field of all the ESR lines together, resolved splittings included, from the couplings of all the cell's In, Ga and H, taken as those isotopes, over all directions, at a g of 2 and in a much greater field. It isn't one line's width, and where one nucleus gives most of it, ESR may see separate lines. In, Ga and Zn count as bonded to O within 2.65, 2.35 and 2.5 Å, and to H within 2.45, 2.2 and 2.25, and H to O within 1.3.", "film's_making": "The film is modelled by 8 cubic, periodic and stoichiometric cells of 180 atoms, with no surface and no hydrogen of their own. A learned potential cooled each from a melt, at 10 K/ps from 1,900 to 700 K, at no pressure. r²SCAN relaxed the cells to zero pressure, though a cube keeps a shear stress of about 1 GPa, and aged them: it put a vacancy (neutral, and +2) or a proton at each O, or a hydride beside each metal atom, relaxed, undid that and relaxed again, and kept any form that was over 0.04 eV lower with no O–O or metal–metal bond. A wider search can still find lower ones. A sputtered or ALD film isn't made so, and its structure may differ.", "known_errors": "Such a form is almost never the stable one, and many sites have none. Of about 2,100, 99% lay over the mean of the two neighbouring charges in HSE06, and a neutral H atom by 1.7 to 3.2 eV. In eight small radicals in r²SCAN, each element's largest principal values were on average within 3% of those of PySCF with all electrons. In another, whose spin lies in a p orbital of O, r²SCAN's isotropic part there was 50% too large, and HSE06's 4%. At a Zn with spin in its d shell, the core's term that is left out can exceed the isotropic coupling. In six defects' cells in r²SCAN, four k-points moved the largest isotropic coupling by at most 3%, though in three the gap closed, so a larger cell, which wasn't tried, might not hold the electron so. LAK's and HSE06's values are at r²SCAN's structure, and would differ at their own. No second code has repeated a film.", "lab_check": "Against the largest principal values at ten nuclei, of interstitial Zn in ZnSe, H in CaF₂, muonium in MgO and the radicals ZnH, GaO and InO, HSE06's median miss was 5%, with eight within 30%, which passes our bars of 15% and three quarters. r²SCAN's was 5%, and LAK's 6%. But the only Ga and In among them, in GaO and InO, were 46 and 68% too small in HSE06, 30 and 44% in r²SCAN, and 10 and 12% in LAK. We found no measured coupling of a vacancy, or in a film.", "series": "Hyperfine couplings: oxygen vacancies in amorphous In–Ga oxide (In:Ga = 1:5)", "cell": {"name": "cell 1, site 114", "atoms_with_no_defect": "In12 Ga60 O108", "side_Å": 12.97, "film's_density_g/cm³": 5.5}, "charge": "+1", "metals_about_the_vacant_site_in_the_perfect_film": "Ga3", "atoms_within_4_Å_of_the_defect_or_described_below,_by_their_numbers_in_this_cell,_xyz_in_Å": "the vacant site: 0.00 0.00 0.00; Ga 38: 0.15 0.08 1.71; Ga 36: 1.28 -0.28 -1.21; Ga 52: -1.53 0.85 -1.49; O 108: -0.38 2.22 -1.05; O 104: -2.10 -0.86 -1.01; O 87: -0.06 -0.07 -2.55; O 146: 1.01 -2.10 -1.12; O 120: 1.70 1.09 1.75; Ga 12: -0.79 -2.10 -1.47; O 114: -1.54 0.40 2.31; O 172: 0.49 -1.70 2.28; O 92: -2.70 1.70 -0.11; Ga 19: 1.75 2.80 0.85; O 142: -1.27 -3.19 0.01; O 130: 2.98 -0.01 -1.71; O 148: 2.12 2.60 -0.97; Ga 39: -0.09 -3.31 1.47; O 99: 0.11 3.40 1.38; In 11: -1.58 3.63 0.04; In 3: -3.74 0.56 1.24; Ga 13: 0.66 3.21 -2.27; In 2: 2.01 -4.05 -1.09; Ga 57: -2.44 0.34 3.93", "about_this_form": ["This form is a minimum in r²SCAN, but not in HSE06. Relaxing it in HSE06 in our DFT code led to another structure, with a move of 0.8 Å and a formation energy about 0.8 eV lower. All values here, HSE06's included, are at r²SCAN's structure.", "A wider search in r²SCAN has since found a lower form at this site and charge."], "electrons": "one more than O²⁻, OH⁻, H⁻ and H₂ need", "spin's_spread": {"r²SCAN": 0.045, "LAK": 0.046, "HSE06": 0.041}, "atom_with_the_most_spin_in_its_sphere": {"r²SCAN": "Ga 36", "LAK": "Ga 36", "HSE06": "Ga 36"}, "nuclei,_which_are_any_H_and_the_atoms_with_the_most_spin_or_contact_density": [{"nucleus": "⁶⁹Ga of atom 36", "neighbours": "O at 1.80, 1.84 and 1.91 Å; nearest metal Ga at 2.77 Å", "from_the_defect_Å": 1.78, "in_the_perfect_film": "O at 1.79, 1.84, 1.85 and 1.90 Å; nearest metal Ga at 2.73 Å", "moved_from_there_Å": 0.12, "spin_in_s,_p_and_d": {"r²SCAN": "0.072 0.082 0.007", "LAK": "0.072 0.080 0.006", "HSE06": "0.073 0.085 0.009"}, "isotropic_coupling_MHz": {"r²SCAN": 1399, "LAK": 1408, "HSE06": 1391}, "principal_values_MHz": {"r²SCAN": [1343, 1346, 1507], "LAK": [1348, 1351, 1524], "HSE06": [1333, 1336, 1503]}}, {"nucleus": "⁶⁹Ga of atom 38", "neighbours": "O at 1.83, 1.85 and 1.90 Å; nearest metal Ga at 3.15 Å", "from_the_defect_Å": 1.72, "in_the_perfect_film": "O at 1.89, 1.90, 1.96, 1.97 and 2.05 Å; nearest metal Ga at 2.89 Å", "moved_from_there_Å": 0.16, "spin_in_s,_p_and_d": {"r²SCAN": "0.040 0.054 0.013", "LAK": "0.036 0.050 0.013", "HSE06": "0.038 0.055 0.014"}, "isotropic_coupling_MHz": {"r²SCAN": 759, "LAK": 709, "HSE06": 717}, "principal_values_MHz": {"r²SCAN": [718, 721, 839], "LAK": [665, 668, 793], "HSE06": [676, 678, 798]}}, {"nucleus": "¹⁷O of atom 120", "neighbours_(and_how_many_O_each_metal_has)": "Ga at 1.85 Å (3 O), Ga at 1.93 Å (4 O), Ga at 2.04 Å (5 O)", "from_the_defect_Å": 2.67, "in_the_perfect_film": "Ga at 1.85 Å (4 O), Ga at 1.93 Å (5 O), Ga at 1.96 Å (5 O)", "moved_from_there_Å": 0.22, "spin_in_s,_p_and_d": {"r²SCAN": "0.007 0.080 0.000", "LAK": "0.007 0.085 0.000", "HSE06": "0.007 0.074 0.000"}, "isotropic_coupling_MHz": {"r²SCAN": -62.0, "LAK": -64.9, "HSE06": -59.6}, "principal_values_MHz": {"r²SCAN": [-45.1, -46.3, -94.6], "LAK": [-48.5, -49.2, -97.1], "HSE06": [-43.4, -44.8, -90.7]}}, {"nucleus": "¹⁷O of atom 146", "neighbours_(and_how_many_O_each_metal_has)": "Ga at 1.84 Å (4 O), Ga at 1.84 Å (3 O), In at 2.19 Å (6 O)", "from_the_defect_Å": 2.59, "in_the_perfect_film": "Ga at 1.84 Å (4 O), Ga at 1.85 Å (4 O), In at 2.11 Å (6 O)", "moved_from_there_Å": 0.29, "spin_in_s,_p_and_d": {"r²SCAN": "0.006 0.059 0.000", "LAK": "0.006 0.062 0.000", "HSE06": "0.006 0.056 0.000"}, "isotropic_coupling_MHz": {"r²SCAN": -49.5, "LAK": -51.8, "HSE06": -48.5}, "principal_values_MHz": {"r²SCAN": [-37.2, -37.7, -73.6], "LAK": [-39.7, -40.3, -75.4], "HSE06": [-36.5, -37.0, -71.9]}}, {"nucleus": "¹¹⁵In of atom 2", "neighbours": "O at 2.05, 2.12, 2.14, 2.19, 2.42 and 2.52 Å; nearest metal Ga at 2.95 Å", "from_the_defect_Å": 4.65, "in_the_perfect_film": "O at 2.06, 2.11, 2.14, 2.14, 2.42 and 2.54 Å; nearest metal Ga at 2.92 Å", "moved_from_there_Å": 0.05, "spin_in_s,_p_and_d": {"r²SCAN": "0.002 0.003 0.002", "LAK": "0.001 0.003 0.002", "HSE06": "0.002 0.002 0.001"}, "isotropic_coupling_MHz": {"r²SCAN": 48.5, "LAK": 39.7, "HSE06": 43.5}, "principal_values_MHz": {"r²SCAN": [44.5, 45.5, 55.7], "LAK": [35.6, 36.4, 47.0], "HSE06": [39.6, 40.3, 50.7]}}, {"nucleus": "⁶⁹Ga of atom 57", "neighbours": "O at 1.83, 1.84, 1.85 and 1.85 Å; nearest metal Ga at 2.85 Å", "from_the_defect_Å": 4.64, "in_the_perfect_film": "O at 1.81, 1.83, 1.85 and 1.86 Å; nearest metal Ga at 2.84 Å", "moved_from_there_Å": 0.06, "spin_in_s,_p_and_d": {"r²SCAN": "0.003 0.003 0.000", "LAK": "0.003 0.003 0.000", "HSE06": "0.002 0.003 0.000"}, "isotropic_coupling_MHz": {"r²SCAN": 50.9, "LAK": 47.0, "HSE06": 44.4}, "principal_values_MHz": {"r²SCAN": [48.7, 48.9, 55.3], "LAK": [44.6, 44.7, 51.7], "HSE06": [42.2, 42.4, 48.5]}}], "ESR_pattern's_standard_deviation_mT": {"whole": {"r²SCAN": 64.0, "LAK": 63.3, "HSE06": 62.9}, "without_the_nucleus_that_adds_most": {"r²SCAN": 31.1, "LAK": 28.9, "HSE06": 29.3}}, "run_times": ["r²SCAN single point with spin, and hyperfine couplings, in VASP (179 atoms): 1,985 s on 16 vCPUs (Intel Xeon).", "LAK single point with spin, and hyperfine couplings, in VASP (179 atoms): 3,128 s on 16 vCPUs (AMD EPYC).", "HSE06 single point with spin, and hyperfine couplings, in VASP (179 atoms): 4,455 s on 32 vCPUs (Intel Xeon)."]}